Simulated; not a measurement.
{"step": "CH3CH(CH2)NCHCHNCH(CH3)CH3* → CH3CH(CH3)NCHCHNC(CH2)CH3* + H*", "face": "δ-Ni₂Si(100)", "about": "Part of a network of reactions for the thermal atomic layer deposition of Ni2Si on itself. The slab was cut from the crystal at rev-vdW-DF2's lattice (a = 5.016, b = 3.715, c = 7.040 Å), and is 6.9 Å thick, with its lowest 44% of atoms held and Ni outermost. In rev-vdW-DF2 it had the lowest surface energy, by only 1 to 3%, of 57 endings of 9 low-index faces that aren't polar, each in its smallest cell, at chemical potentials midway between those of the film's equilibria with its two neighbouring solids. In rev-vdW-DF2's tests of this slab with Cl, CO and an adatom, a finer k-mesh than the energies' moved an energy of adsorption by up to 0.007 eV (0.5%), a wider cell (where the site was the same) by 0.009 eV (0.7%), and more held layers by 0.07 eV (5.0%), where the percentages are of those energies' mean size. The film is taken to be this form of the crystal, though it may grow in another, or be amorphous.", "method": "Plane-wave PAW DFT in our DFT code. rev-vdW-DF2 made the structures and vibrations, from starts that learned potentials proposed, and r²SCAN+rVV10, optB88-vdW and RPBE are single points on those structures. optB88-vdW is close kin to rev-vdW-DF2, so their agreement shows little, and RPBE has no dispersion, so it binds large fragments too weakly. A star marks what is adsorbed. Each fragment is alone in its cell on a clean face, where a film that grows is crowded and rough. Energies are electronic, with no zero-point energy unless they say so. The slab is Ni72Si36, with its lowest 48 atoms held, in a cell of 1.57 nm² by 25 Å, with a dipole correction. Its k-mesh is 2×2 shifted for structures and 2×2 shifted for energies, which are extrapolated from a Gaussian smearing of 0.2 eV. Each energy had a search for lower electronic states. rev-vdW-DF2's also tested for a magnet, and the other methods have spin only where it found one. Wavenumbers are with the slab held still, so by the reduced mass the stretch of a bond to one of its atoms is too low, by up to about half where that atom is much the lighter. Reactants and products are each at their lowest found, and apart, from runs that aren't among those timed here. Atoms count as bonded within 1.22 times the sum of their covalent radii plus 0.1 Å, and hollows of different stacking aren't told apart.", "search": "The learned potential PET-MAD began 18 scans and 40 guesses with the bonds half made, and refined the lowest, which it also tried at 24 other places. Another learned potential climbed from 32 copies of the lowest tops. DFT tried 4 of the lowest paths, and a lower one may exist. Moves between sites and conformers are taken to be faster than the step. One calculator jumped between all these structures, which is the likely cause of any warning on its trajectory's energy.", "known_errors": ["Against 15 barriers of small molecules on Ru, Rh, Ir and NiAl, derived from measurements (three are those of functionals that match molecular beams, one of them RPBE), the mean absolute error was 0.41 eV (46% of the mean size) in rev-vdW-DF2, 0.50 (55%) in r²SCAN+rVV10, 0.35 (39%) in optB88-vdW and 0.16 (18%) in RPBE. On average rev-vdW-DF2 put the 7 from the gas 0.56 eV (77%) too low, the 5 splittings on the surface 0.29 eV (31%) too low and the 3 recombinations 0.28 eV (22%) too high. In rev-vdW-DF2, 29 differences between them of over 0.2 eV (0.87 on average) were 58% off, and 86% had the right sign. So rev-vdW-DF2 missed our pass mark (0.2 eV and 25%, with differences under 50% off and 85% right in sign). RPBE met it. Trends between faces are barely tested. No measured case had a halogen, a precursor or a large ligand, or was on Mo or a silicide.", "A random 162 steps were searched again on PET-MAD alone, about three times as hard and from another seed. In rev-vdW-DF2 its top was over 0.1 eV lower (about 14% of a typical barrier) in 24, and that much higher in 11. Only 10 of the lower ones were converged saddles that lead to the products, and those were at most 0.5 eV lower.", "As a test of the program alone, VASP made r²SCAN+rVV10 single points on the same structures for 1099 steps of smaller fragments without spin. Its barriers differed from our DFT code's by a mean 0.004 eV (0.6% of their mean size), and by at most 0.03."], "outcome": "The top is a saddle that was converged on DFT's forces, with a negative curvature along its mode. DFT relaxations from its two sides gave the structures before and after it. Those could stop at 0.05 eV/Å, so either may be a shelf and no true minimum.", "top_above_the_reactants_eV": {"rev-vdW-DF2": 0.68, "r²SCAN+rVV10": 0.56, "optB88-vdW": 0.88, "RPBE": 1.08, "range": "0.52 eV, 65% of their mean size (0.32 eV without RPBE)"}, "reaction_energy_eV": {"rev-vdW-DF2": -0.37, "r²SCAN+rVV10": -0.46, "optB88-vdW": -0.23, "RPBE": 0.0, "range": "0.46 eV, 174% of their mean size (0.23 eV without RPBE)", "signs": "too near zero to tell"}, "rates": {"about": "By transition-state theory, at kT/h over the highest in free energy of the top and the two sides, with no tunnelling, diffusion or count of equivalent paths. Where two fragments meet, a constant is per site, and is to be multiplied by both coverages. The adsorbate's atoms vibrate harmonically on a rigid slab, with imaginary modes and those under 50 cm⁻¹ raised to that, which understates the entropy of what is loosely bound.", "°C": [200, 300, 400], "forward": {"rev-vdW-DF2_zero_point_change_to_the_top_eV": -0.17, "rev-vdW-DF2_prefactor_over_the_top_at_300_°C_per_s": "1.4e+12", "log10_rate_constant_per_s": {"rev-vdW-DF2": [6.7, 7.7, 8.4], "r²SCAN+rVV10": [7.9, 8.7, 9.3], "optB88-vdW": [4.6, 6.0, 6.9], "RPBE": [2.4, 4.1, 5.4], "range": [5.5, 4.6, 3.9], "range_without_RPBE": [3.3, 2.7, 2.4]}}, "backward": {"rev-vdW-DF2_zero_point_change_to_the_top_eV": -0.04, "rev-vdW-DF2_prefactor_over_the_top_at_300_°C_per_s": "4.8e+12", "log10_rate_constant_per_s": {"rev-vdW-DF2": [1.9, 3.8, 5.1], "r²SCAN+rVV10": [2.1, 4.0, 5.3], "optB88-vdW": [1.3, 3.3, 4.7], "RPBE": [1.5, 3.5, 4.9], "range": [0.8, 0.7, 0.6], "range_without_RPBE": [0.8, 0.7, 0.6]}}}, "in_rev-vdW-DF2": {"apart": {"CH3CH(CH2)NCHCHNCH(CH3)CH3*": "C to 1 Si; N to 1 Ni (×2); C to 1 Ni", "CH3CH(CH3)NCHCHNC(CH2)CH3*": "C to 1 Ni (×3); N to 1 Ni; N to 1 Ni and 1 Si; H to 1 Ni", "H*": "H to 2 Ni"}, "along_the_path": {"before": {"eV_against_the_top_on_the_structures_mesh": -0.26, "parting_C4–H5_Å": 1.15, "bonded": "C to 2 Ni; C to 1 Ni (×2); N to 1 Ni and 1 Si; N to 1 Ni; H to 1 Ni"}, "top": {"eV_against_the_top_on_the_structures_mesh": 0.0, "parting_C4–H5_Å": 1.59, "bonded": "C to 2 Ni; C to 1 Ni (×2); H to 1 Ni (×2); N to 1 Ni and 1 Si; N to 1 Ni"}, "after": {"eV_against_the_top_on_the_structures_mesh": -0.49, "parting_C4–H5_Å": 2.62, "bonded": "C to 1 Ni (×3); H to 1 Ni and 1 Si; N to 1 Ni and 1 Si; N to 1 Ni; H to 1 Ni"}}, "at_the_top": {"bonds_to_the_slab_Å": {"C1–Ni(s)": [2.03, 2.31], "C4–Ni(s)": [2.06], "H5–Ni(s)": [1.52], "N10–Si(s)": [1.83], "N10–Ni(s)": [2.03], "C11–Ni(s)": [2.06], "N15–Ni(s)": [2.0], "H19–Ni(s)": [1.78]}, "own_bonds_Å": {"C1–C4": 1.45, "C4–C6": 1.51, "C4–N10": 1.46, "N10–C11": 1.48, "C11–C13": 1.45, "C13–N15": 1.31, "N15–C16": 1.47, "C16–C18": 1.53, "C16–C22": 1.52}, "bader_charge_e": -1.16, "bader_charges_e": {"C1": -0.21, "C4": 0.23, "C6": 0.04, "N10": -1.29, "C11": 0.12, "C13": 0.57, "N15": -1.12, "C16": 0.36, "C18": -0.02, "C22": 0.02}, "work_function_eV": {"clean": 4.96, "with_it": 3.89}, "d_band_centre_of_the_bonded_atoms_when_clean_eV": -1.46, "largest_move_of_a_slab_atom_Å": 0.34, "wavenumbers_cm-1": "762i 73 81 92 122 146 158 189 232 239 246 265 283 310 327 358 373 435 446 455 490 505 531 581 598 703 728 806 832 868 872 920 931 933 939 949 974 993 1043 1057 1072 1123 1150 1166 1228 1261 1271 1291 1299 1341 1352 1359 1376 1397 1424 1430 1437 1441 1512 1518 1878 2561 2710 2880 2932 2943 2964 2965 2982 3002 3010 3018 3021 3030 3046", "structure_Å": "C1 0.00 0.00 1.53; H2 -0.76 0.37 2.22; H3 0.80 0.77 1.35; C4 0.47 -1.37 1.66; H5 -0.46 -2.42 0.91; C6 0.32 -2.09 2.99; H7 1.07 -1.72 3.70; H8 -0.68 -1.90 3.41; H9 0.45 -3.18 2.86; N10 1.69 -1.60 0.90; C11 2.99 -1.17 1.45; H12 2.99 -0.17 1.91; C13 3.57 -2.23 2.25; H14 4.25 -1.99 3.07; N15 3.26 -3.47 1.97; C16 3.74 -4.54 2.85; H17 3.79 -4.11 3.87; C18 5.14 -5.01 2.48; H19 5.08 -5.76 1.63; H20 5.83 -4.18 2.27; H21 5.58 -5.62 3.29; C22 2.74 -5.69 2.86; H23 2.66 -6.14 1.86; H24 3.07 -6.48 3.56; H25 1.74 -5.36 3.16; Ni(s) 0.48 0.91 -0.54; Ni(s) -0.92 -1.19 0.15; Si(s) 1.54 -1.11 -0.86; Ni(s) 2.33 -3.39 0.19; Ni(s) 3.89 -1.10 -0.41; Ni(s) 5.50 -5.21 0.00"}}, "notes": ["Whatever has over nine atoms other than H is in a wider cell than the rest. Each energy is taken against its own cell's clean slab."], "run_times": ["a search for a fragment's poses with the learned potential PET-MAD (133 atoms): 1,576 s on 16 vCPUs (Intel Xeon).", "a search for a step's saddles with the learned potential PET-MAD (133 atoms): 2,219 s on 16 vCPUs (AMD EPYC).", "rev-vdW-DF2 search for a saddle and its ends in our DFT code, with the learned potential PET-MAD choosing the steps, 2 runs (133 atoms): 914 to 1,304 s each on 16 vCPUs (AMD EPYC, Intel Xeon).", "rev-vdW-DF2 relaxation of a slab in our DFT code (108 atoms): 70 s on 16 vCPUs (AMD EPYC).", "rev-vdW-DF2 single point on a slab in our DFT code, with a search for lower electronic states, 3 runs (108 to 133 atoms): 65 to 739 s each on 16 vCPUs (AMD EPYC, Intel Xeon).", "r²SCAN+rVV10 single point on a slab in our DFT code, with a search for lower electronic states, 2 runs (108 to 133 atoms): 272 to 289 s each on 16 vCPUs (AMD EPYC).", "optB88-vdW single point on a slab in our DFT code, with a search for lower electronic states, 2 runs (108 to 133 atoms): 55 to 76 s each on 16 vCPUs (AMD EPYC).", "RPBE single point on a slab in our DFT code, with a search for lower electronic states, 2 runs (108 to 133 atoms): 44 to 70 s each on 16 vCPUs (AMD EPYC).", "searches for saddles and their ends with a learned potential, and not DFT (133 atoms): 26 s on one shared H100.", "rev-vdW-DF2 force constants of an adsorbate by finite differences in our DFT code, 5 runs (133 atoms): 836 to 1,227 s each on 16 vCPUs (AMD EPYC, Intel Xeon)."]}